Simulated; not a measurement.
{"formula": "C13H13ClN2O", "space_group": "P-1", "property": "spin–orbit splittings at the band edges", "method": {"name": "r²SCAN with spin–orbit coupling", "program": "dft", "known_error": "In our tests on 11 semiconductors with no atom heavier than tellurium, r²SCAN's split-off energies were typically 5% under the measured ones (in Carrier and Wei, arXiv:cond-mat/0403409), while its gaps are usually too narrow, and its spin splittings have had only one test against measurement (Sakano et al., arXiv:1205.3005)."}, "notes": ["The bands, and so the gap, were made self-consistent with spin–orbit coupling, with no atom moved.", "The crystal has an inversion, which with time reversal keeps every level twofold, so no band's spins are split.", "Coordinates of k are in the reciprocal axes of the conventional cell.", "The remaining notes are on the crystal's structure and ground state.", "In a crystal of molecules, the gap in r²SCAN+rVV10 was typically 35 to 45% narrower than by G₀W₀ in our tests."], "structure": {"cell": {"a": 7.659, "b": 8.763, "c": 9.653, "alpha": 111.29, "beta": 95.23, "gamma": 106.18}, "sites": [["C", "2i", 0.0096, 0.0656, 0.2953], ["C", "2i", 0.01, 0.316, 0.5781], ["C", "2i", 0.0131, 0.4383, 0.7222], ["C", "2i", 0.0199, 0.9387, 0.158], ["C", "2i", 0.1254, 0.4893, 0.2599], ["C", "2i", 0.1335, 0.731, 0.5483], ["C", "2i", 0.1353, 0.8589, 0.6929], ["C", "2i", 0.1503, 0.1221, 0.4263], ["C", "2i", 0.1633, 0.8726, 0.1517], ["C", "2i", 0.2687, 0.5343, 0.3843], ["C", "2i", 0.2721, 0.6522, 0.5256], ["C", "2i", 0.2963, 0.053, 0.418], ["C", "2i", 0.3025, 0.9305, 0.2824], ["H", "2i", 0.0868, 0.1081, 0.9439], ["H", "2i", 0.1257, 0.4727, 0.8165], ["H", "2i", 0.1263, 0.3963, 0.1493], ["H", "2i", 0.1711, 0.7762, 0.0458], ["H", "2i", 0.2452, 0.2741, 0.6566], ["H", "2i", 0.2839, 0.0085, 0.9129], ["H", "2i", 0.3645, 0.8464, 0.8121], ["H", "2i", 0.3753, 0.4742, 0.3668], ["H", "2i", 0.3827, 0.6841, 0.6205], ["H", "2i", 0.4024, 0.0998, 0.52], ["H", "2i", 0.4131, 0.8749, 0.2749], ["H", "2i", 0.425, 0.3065, 0.8962], ["H", "2i", 0.482, 0.4536, 0.8379], ["O", "2i", 0.426, 0.3275, 0.8034], ["N", "2i", 0.1454, 0.2424, 0.5614], ["N", "2i", 0.2679, 0.9063, 0.8132], ["Cl", "2i", 0.4432, 0.2706, 0.1054]], "relaxed_in": "r²SCAN+rVV10", "starting_structure": "a measured one from the Crystallography Open Database"}, "values": {"r²SCAN_gap_without_the_coupling_eV": 2.06, "r²SCAN_gap_with_the_coupling_eV": 2.06, "valence_top_at": "zone-boundary point k = (0.5, 0, −0.5)", "conduction_bottom_at": "zone-boundary point k = (0, 0.5, 0)", "valence_spin_splitting_meV": 0, "valence_spin_splitting_coefficient_α_eV_Å": 0, "conduction_spin_splitting_meV": 0, "conduction_spin_splitting_coefficient_α_eV_Å": 0}, "ground_state": {"method": "r²SCAN+rVV10", "program": "dft", "energy_above_hull_meV_per_atom": 134, "magnetic_order": "none"}, "notes_on_the_results": {"notes": ["Without the coupling, neither edge is a threefold level that lies clear of the other bands, so no split-off energy is given."]}, "run_times": {"this_property": ["r²SCAN single point, 2 runs (60 atoms): 18 s (3×3×3 k-mesh) and 22 s (80 k-points) on 16 vCPUs (Intel Xeon).", "r²SCAN single point with band energies, 3 runs (60 atoms, 3×3×3 k-mesh): from 31 s (bands at 81 k-points) to 53 s (bands at 30 k-points) on 16 vCPUs (Intel Xeon), summing to 2.0 min.", "r²SCAN+SOC single point with band energies (60 atoms, 3×3×3 k-mesh, with a search for the band edges over many further k-points): 28 s on 16 vCPUs (Intel Xeon).", "Together these used 51 vCPU-minutes."]}}